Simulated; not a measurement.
{"formula": "C4H13GaN2", "space_group": "P-1", "property": "orbital make-up of the electronic states", "method": {"name": "r²SCAN+rVV10, with Löwdin's projections of the states", "program": "our DFT code", "known_error": "In our tests on 61 crystals, our DFT code and VASP agreed within 0.05 eV on a centre and 1 point on a share nine times in ten, but another choice of orbitals often changes a share by 10 to 60% of itself, and typically moves a centre by 0.1 eV, or by 0.3 for an early metal's d and 0.7 for a metal's p."}, "notes": ["Our DFT code projects the states on free atoms' orbitals, made orthogonal by Löwdin's method, and our own script averages over energy, so counts and shares are approximate.", "A shell's centre is the mean energy of the middle 80% of its filled states, over all its element's atoms, and its marks are the means around their 10% and 90% points. Its count includes its share of the bonds, so a formally empty shell has one too.", "Energies are from the valence-band top, and states are counted down to −12 eV, or −17 for Ga 4s. A shell may have gaps between its marks, so its centre is a mean and needn't be a level. Weight in a distant band can pull a mark far out, and the centre too.", "The shares of the highest filled and the lowest empty state are means over any states that are degenerate with them. Those within 0.3 eV can differ, since a flatter band nearby can outweigh that state.", "The remaining notes are on the crystal's structure and ground state.", "Another structure of this formula may hold other molecules, as an isomer does, and then isn't a form of the same compound.", "In a crystal of molecules, the gap in r²SCAN+rVV10 was typically 35 to 45% narrower than by G₀W₀ in our tests."], "caution": "Some of these results are doubtful; see the notes after them.", "values": {"filled_shells": {"N 2p": {"electrons_per_atom": 3.5, "centre_eV": -4.07, "lower_mark_eV": -8.0, "upper_mark_eV": -0.2}, "H 1s": {"electrons_per_atom": 0.7, "centre_eV": -5.51, "lower_mark_eV": -11.3, "upper_mark_eV": -2.6}, "Ga 4s": {"electrons_per_atom": 0.8, "centre_eV": -5.96, "lower_mark_eV": -12.7, "upper_mark_eV": -2.9}, "Ga 4p": {"electrons_per_atom": 1.2, "centre_eV": -3.34, "lower_mark_eV": -10.9, "upper_mark_eV": -0.9}, "C 2p": {"electrons_per_atom": 3.4, "centre_eV": -4.39, "lower_mark_eV": -6.9, "upper_mark_eV": -1.6}}, "shares_within_0.3_eV_of_the_valence_band_top_percent": {"N 2p": 63, "H 1s": 19, "C 2p": 8, "Ga 4p": 1, "the rest": 9}, "shares_within_0.3_eV_of_the_conduction_band_bottom_percent": {"H 1s": 39, "Ga 4s": 5, "Ga 4p": 4, "N 2p": 3, "C 2p": 2, "the rest": 47}, "shares_of_the_highest_filled_state_percent": {"N 2p": 62, "H 1s": 18, "C 2p": 10, "Ga 4p": 3, "the rest": 8}, "shares_of_the_lowest_empty_state_percent": {"H 1s": 41, "Ga 4s": 5, "N 2p": 3, "C 2p": 1, "Ga 4p": 1, "the rest": 48}}, "structure": {"cell": {"a": 6.48, "b": 7.774, "c": 8.055, "alpha": 113.5, "beta": 95.97, "gamma": 105.91}, "sites": [["N", "2i", 0.1262, 0.0295, 0.3298], ["N", "2i", 0.1514, 0.0366, 0.1568], ["H", "2i", 0.099, 0.7292, 0.2356], ["H", "2i", 0.1544, 0.6466, 0.6287], ["H", "2i", 0.2005, 0.4924, 0.9993], ["H", "2i", 0.1966, 0.3384, 0.4746], ["H", "2i", 0.1939, 0.8791, 0.4802], ["H", "2i", 0.2393, 0.2186, 0.6152], ["H", "2i", 0.3177, 0.0811, 0.1616], ["H", "2i", 0.3293, 0.695, 0.8374], ["H", "2i", 0.3176, 0.895, 0.7864], ["H", "2i", 0.3364, 0.3169, 0.9559], ["H", "2i", 0.3753, 0.4983, 0.1857], ["H", "2i", 0.3761, 0.9003, 0.3318], ["H", "2i", 0.4335, 0.2651, 0.4822], ["Ga", "2i", 0.0115, 0.2089, 0.0871], ["C", "2i", 0.2195, 0.7506, 0.7766], ["C", "2i", 0.2037, 0.8761, 0.3447], ["C", "2i", 0.2528, 0.3988, 0.0534], ["C", "2i", 0.2566, 0.2236, 0.4838]], "relaxed_in": "r²SCAN+rVV10", "starting_structure": "a measured one from the Crystallography Open Database"}, "ground_state": {"method": "r²SCAN+rVV10", "program": "our DFT code", "energy_above_hull_meV_per_atom": 174, "magnetic_order": "none"}, "notes_on_the_results": {"notes": ["What a shell has below the lowest energy that is counted, as in the 2s bands of N, O and F, is left out, so its count can be short. That limit may run through a band here, so the marks and centres of H 1s and Ga 4p may depend on it.", "The rest of the states lies in shells that aren't named, such as most elements' outer s, or in no orbital, as between the atoms. At the conduction-band bottom it is so large that the named shells are a poor description.", "The remaining notes are on the crystal's structure and ground state.", "Its volume ends 10% smaller than in the measured structure from which it began. The calculation leaves out thermal and zero-point expansion.", "Another structure of this formula, one from the Materials Project in space group P-1 too but with its atoms arranged differently, lies 15 meV per atom below the crystal."]}, "run_times": {"this_property": ["Our DFT code, r²SCAN+rVV10 single point with density of states (40 atoms, 4×4×4 k-mesh, 648-point k-mesh for the density of states): 61 s on 16 vCPUs (AMD EPYC)."]}}